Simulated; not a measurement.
{"formula": "LiGaSe2", "space_group": "Pna2_1", "property": "the gap in a hybrid made for molecules, with unscreened exchange at long range", "method": {"name": "a long-range corrected hybrid, starting from the crystal as relaxed in r²SCAN", "program": "dft", "settings": {"hybrid": "LC-wPBE"}, "run_in": "LC-ωPBE", "as_run": ["The DFT code calculated the crystal as relaxed in r²SCAN, with no atom moved, in LC-ωPBE, which has no exact exchange at short range and 100% at long range, on PBE."], "in_general": "CAM-B3LYP (Yanai et al., 2004) and LC-ωPBE (Vydrov and Scuseria, 2006) lack a crystal's screening. Spin–orbit coupling and zero-point motion are left out. Allowing for those, in our tests CAM-B3LYP's gaps were 1 to 3 eV too wide in semiconductors and main-group oxides, and LC-ωPBE's 4 to 5, reaching 5 and 7 with partly filled d shells. CAM-B3LYP was within about 1 eV in alkali halides and alkaline-earth fluorides. The DFT code gives the levels and the moments. Our own scripts find the band edges, taking levels between the k-mesh's points from a like hybrid of shorter range."}, "notes": ["The DFT code calculated the crystal as relaxed in r²SCAN, with no atom moved, in LC-ωPBE, which has no exact exchange at short range and 100% at long range, on PBE."], "structure": {"cell": {"a": 6.878, "b": 8.278, "c": 6.591}, "sites": [["Li", "4a", 0.0875, 0.1218, 0], ["Ga", "4a", 0.0729, 0.626, 0.0032], ["Se", "4a", 0.0662, 0.6184, 0.3704], ["Se", "4a", 0.0937, 0.1346, 0.3871]], "relaxed_in": "r²SCAN", "starting_structure": "a measured one from the Crystallography Open Database"}, "values": {"band_gap_by_LC-ωPBE_in_eV": 7.83}, "notes_on_the_results": {"notes": ["Band gap (LC-ωPBE): 7.83 eV, direct, at Γ. r²SCAN's own gap is 2.73 eV, and direct."]}, "run_times": {"this_calculation": ["LC-ωPBE single point (16 atoms, 36 k-points): 1.9 min on 16 vCPUs (AMD EPYC).", "The DFT code, double-range-separated hybrid single point with band energies (16 atoms, 36 k-points, bands at 5 k-points): 2.8 min on 16 vCPUs (AMD EPYC).", "Together these used 75 vCPU-minutes."]}}